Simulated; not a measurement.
{"formula": "FeO", "space_group": "R-3m", "property": "the elastic constants, and the bulk, shear and Young's moduli", "method": {"name": "small strains, starting from the crystal as relaxed in PBE+U (U = 3.5 eV on Fe)", "program": "our DFT code", "run_in": "PBE+U", "as_run": ["Our DFT code strained the relaxed crystal, in PBE+U."], "in_general": "The cell is strained slightly along each independent direction, its atoms are relaxed, and the elastic constants are read from the stresses, in the ground state's own method and magnetic order. The moduli are Hill's means for a dense polycrystal at 0 K. They say how a perfect crystal gives at first, and nothing of when it yields or breaks. Our DFT code, VASP or ABINIT gives the forces and stresses, and our own scripts fit the constants to them. Outside our DFT code they also relax the atoms, and they correct VASP's stress for its cutoff.", "caveats": ["Real wüstite lacks some of its Fe. This is ideal FeO, starting from the slightly rhombohedral cell that was measured at 10 K."]}, "notes": ["Our DFT code strained the relaxed crystal, in PBE+U."], "caution": "Some of these results are doubtful; see the notes after them.", "values": {"bulk_modulus_in_GPa": null, "shear_modulus_in_GPa": null, "Young's_modulus_in_GPa": null}, "structure": {"cell": {"a": 3.148, "c": 7.358}, "sites": [["Fe", "3a", 0, 0, 0], ["O", "3b", 0, 0, 0.5]], "relaxed_in": "PBE+U (U = 3.5 eV on Fe)", "starting_structure": "a measured one from the Crystallography Open Database"}, "notes_on_the_results": {"notes": ["Stiffness: no reliable result. The different strains' stresses disagree too much to give reliable elastic constants.", "A linear fit to the stresses all the same gives, in GPa, C₁₁ = 238, C₁₂ = 142, C₁₃ = 114, C₃₃ = 185, C₄₄ = −129, C₁₄ = 42.7 (atoms relaxed under strains of about 1%, x along a and y in the plane of a and b). By those the crystal would be mechanically unstable. These numbers may be far off, and don't count as results."]}, "run_times": {"this_calculation": ["Our DFT code, PBE+U relaxation in a fixed cell for the elastic constants, 5 runs (4 atoms, 500 k-points, spin-polarised, 1 step): 8 to 17 s each on 4 vCPUs (Intel Xeon), summing to 68 s."]}}